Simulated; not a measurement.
{"formula": "RuC4O4I2", "space_group": "C2/c", "property": "Mössbauer parameters", "of": {"nucleus": "99Ru"}, "method": {"name": "r²SCAN+rVV10", "program": "dft", "known_error": "In our tests its isomer shifts missed 11 measured ones by 0.06 mm/s on average, of a range of 1.9."}, "notes": ["The parameters are for atoms at rest. Velocities are for the γ ray of 89.4 keV. The coupling is eQVzz, for the excited level's tabulated quadrupole moment Q of +231 mb (Stone, IAEA, INDC(NDS)-0833, 2021).", "The isomer shift is against Ru metal, from the density at the nucleus by a straight line that is fitted to the measured shifts of 11 sites. Four of those are complex ions, which we calculated in salts of our own choice. We haven't compared this nucleus's calculated couplings with measured ones.", "Spin–orbit coupling is left out, which can move the gradients at and beside I. In our tests it moved some heavy elements' by next to nothing, and Bi's in Bi₂Se₃ by over half.", "The remaining notes are on the crystal's structure and ground state.", "In a crystal of molecules, the gap in r²SCAN+rVV10 was typically 35 to 45% narrower than by G₀W₀ in our tests.", "With spin–orbit coupling a gap in r²SCAN+rVV10 is usually too narrow, so it needn't be nearer the real one than the gap without."], "structure": {"cell": {"a": 7.074, "b": 10.823, "c": 12.433, "beta": 93.05}, "sites": [["Ru", "4e", 0, 0.0067, 0.25], ["C", "8f", 0.1168, 0.1243, 0.1602], ["C", "8f", 0.2272, -0.0113, 0.3473], ["O", "8f", 0.1422, 0.5273, 0.5981], ["O", "8f", 0.1879, 0.1916, 0.1053], ["I", "8f", 0.1654, 0.1692, 0.6241]], "relaxed_in": "r²SCAN+rVV10", "starting_structure": "a calculated one from the Materials Project"}, "values": {"sites": {"Ru": {"isomer_shift_mm_per_s": -0.09, "quadrupole_coupling_mm_per_s": -0.43, "Vzz_1e21_V_per_m2": -5.6, "asymmetry": 0.31, "Vzz_axis": "towards a neighbouring C"}}}, "ground_state": {"method": "r²SCAN+rVV10", "program": "dft", "energy_above_hull_meV_per_atom": 133, "magnetic_order": "none"}, "notes_on_the_results": {"notes": ["By Löwdin's projections, Ru's d orbitals hold 7.05 electrons, and dxy + dx²−y² − (dxz + dyz)/2 − dz² is +0.12, with z along the axis of Vzz. These counts move charge from anions to cations, so they compare only between sites with like neighbours, and to about 0.03 electron. A positive imbalance makes Vzz more positive, but uneven p orbitals, which aren't counted, often outweigh it."]}, "run_times": {"this_property": ["r²SCAN+rVV10 single point with electric field gradients (22 atoms, 96 k-points): 14 s on 16 vCPUs (AMD EPYC).", "r²SCAN+rVV10 single point (22 atoms, 96 k-points): 19 s on 16 vCPUs (AMD EPYC).", "Together these used 8.8 vCPU-minutes."]}}